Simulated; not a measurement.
{"formula": "Ni", "space_group": "Fm-3m", "property": "a calculation that gave no result", "of": {"calculation": "a random alloy's supercell", "settings": {"element": "Ni", "by": "Pt", "share": 0.5}}, "method": {"name": "a random alloy's supercell, for the crystal as relaxed in r²SCAN", "program": "dft"}, "notes": ["The remaining notes are on the crystal's structure and ground state.", "r²SCAN can give a metal moments that are too large, or that the real one lacks, and can choose the wrong order."], "caution": "The crystal's structure or ground state is in some doubt; see the notes after the results.", "structure": {"cell": {"a": 3.478}, "sites": [["Ni", "4a", 0, 0, 0]], "relaxed_in": "r²SCAN", "starting_structure": "a measured one from the Crystallography Open Database"}, "ground_state": {"method": "r²SCAN", "program": "dft", "energy_above_hull_meV_per_atom": 0, "magnetic_order": "ferromagnetic"}, "notes_on_the_results": {"notes": ["It was stopped before it finished.", "The remaining notes are on the crystal's structure and ground state.", "Only estimates put some other structures of this formula higher, so one may still be lower. They rest partly on a stored DFT result in the DFT code's r²SCAN, and partly on a structure that a learned potential relaxed, and DFT didn't."]}, "run_times": {"this_calculation": ["The learned potential PET-MAD, first guess at the structure, which DFT may not use (1 atom): 11 s on 4 vCPUs (Intel Xeon).", "r²SCAN single point, 6 runs: from 1 s (1 atom, 15×15×15 k-mesh, light settings) to 9 s (2 atoms, 1,728 k-points, spin-polarised, light settings) on 4 vCPUs (AMD EPYC), summing to 25 s.", "r²SCAN relaxation, 2 runs (1 atom): 5 s (18×18×18 k-mesh, 5 steps) and 7 s (24×24×24 k-mesh, 4 steps) on 4 vCPUs (AMD EPYC).", "r²SCAN single point with band energies (1 atom, 14×14×14 k-mesh, bands at 376 k-points): 2 s on 4 vCPUs (Intel Xeon).", "The learned potential PET-OMat, relaxations of the shaken end members, with the choice of their supercell (63 atoms): 40 s on 4 vCPUs (Intel Xeon).", "icet and the learned potential PET-OMat, search for a special quasirandom structure, and its relaxation to start DFT from (63 atoms): 31 s on 4 vCPUs (Intel Xeon).", "r²SCAN relaxation, with its SCF unconverged, 2 runs (63 atoms, 60 k-points, spin-polarised): 3.8 to 6.5 h each on 16 vCPUs (AMD EPYC).", "r²SCAN relaxation, out of memory (63 atoms, 60 k-points, spin-polarised): 14 s on 32 vCPUs (AMD EPYC).", "Together these used 165 vCPU-hours."]}}